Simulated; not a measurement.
{"formula": "Cu3Hf3S8", "space_group": "R-3m", "property": "band gap", "method": {"name": "HSE06, without phonons or spin–orbit coupling", "program": "The DFT code, with its own PAW data", "known_error": "We have no test on such magnets, and in our tests on 44 magnetic insulators of 3d metals HSE06 missed the measured gap by 0.7 eV on average."}, "notes": ["The remaining notes are on the crystal's structure and ground state.", "r²SCAN can give a metal moments that are too large, or that the real one lacks, and can choose the wrong order."], "values": {"band_gap_eV": 0.79, "gap_type": null, "least_direct_gap_eV": null, "sizes_of_the_largest_moments_within_atomic_spheres_μB": {"Cu": 0.48}}, "structure": {"cell": {"a": 7.304, "c": 17.658}, "sites": [["Cu", "3a", 0, 0, 0], ["Cu", "6c", 0, 0, 0.3824], ["Hf", "9d", 0.5, 0, 0.5], ["S", "6c", 0, 0, 0.2492], ["S", "18h", 0.1601, 0.8399, 0.084]], "relaxed_in": "r²SCAN", "starting_structure": "a calculated one from the Alexandria database"}, "ground_state": {"method": "r²SCAN", "program": "dft", "energy_above_hull_meV_per_atom": 23, "band_gap_eV": 0.0, "band_gap_with_spin_orbit_eV": 0.0, "magnetic_order": "antiferromagnetic"}, "notes_on_the_results": {"notes": ["The band edges were sought over the whole zone, but the least direct gap wasn't.", "HSE06's state is the lowest that the DFT code found in a search among other orbitals, spin states and valences, in the ground state's cell and magnetic order.", "It lies 10 meV per atom below the state that HSE06 reaches without a search, which has no gap.", "Its orbitals appear to be complex ones, which carry currents even without spin–orbit coupling, since the DFT code gave up the symmetry between k and −k for them.", "Exact exchange can favour those in a structure that is held symmetric, whereas a distortion might favour real orbitals, with another gap.", "The search can miss a lower state, and doesn't try orders of the charges or orbitals that need a larger cell.", "The gap is from a k-mesh of 32 points, and changes by under 1% on one of 108.", "The structure was relaxed as a metal's, since r²SCAN leaves it no gap."]}, "run_times": {"this_property": ["HSE06 single point (28 atoms, 32 k-points, spin-polarised): 3.1 min on 16 vCPUs (Intel Xeon).", "HSE06 search for a lower state of the electrons (28 atoms, 32 k-points, spin-polarised): 47 min on 16 vCPUs (Intel Xeon).", "HSE06 single point with a search for the band edges (28 atoms, 32 k-points, spin-polarised): 5.8 min on 16 vCPUs (Intel Xeon).", "HSE06 single point with a search for the band edges, on a denser k-mesh (28 atoms, 108 k-points, spin-polarised): 10 min on 16 vCPUs (Intel Xeon).", "Together these used 18 vCPU-hours."]}}